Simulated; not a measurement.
{"formula": "MgO", "space_group": "Fm-3m", "property": "relaxed structure and ground state", "method": {"name": "r²SCAN+D3", "program": "dft", "in_general": "The crystal is relaxed with density functional theory in a plane-wave PAW code, using r²SCAN+D3, with spin. That is r²SCAN, a meta-GGA functional, with the D3(BJ) correction for dispersion forces. DFT starts from a learned potential's guess (PET-MAD or PET-OMat) where that lies near the starting structure, and from the starting structure too where the guess goes far. A few collinear magnetic orders are tried wherever a moment survives, and the relaxation keeps the starting symmetry unless such an order lowers it. All this is at 0 K, for perfectly ordered crystals, without zero-point energy, spin–orbit coupling or a Hubbard U. D3 adds an attraction between pairs of atoms, whose strength goes by their elements and their numbers of neighbours. It is used with Becke–Johnson damping and without its three-body term. D4 has one, but its pair terms differ too, since they depend on charges and have other fitted numbers. In the binding between layers, chains or molecules, that difference outweighed the triples in about half of 38 crystals that we compared. For some elements the pairs' strength can change abruptly with the number of neighbours, which put steps of up to 75 meV per atom in the energies of their measured crystals as we scaled the cells. Such steps turned up with Cr, Mn, Fe, Co, Ni, Ge, Mo, Tc, Ru, Pd, In, Sn, W, Re, Tl and Pb, though seldom with some of them."}, "structure": {"cell": {"a": 4.184}, "sites": [["Mg", "4a", 0, 0, 0], ["O", "4b", 0.5, 0.5, 0.5]], "relaxed_in": "r²SCAN+D3", "starting_structure": "a measured one from the Crystallography Open Database", "before_relaxation": {"space_group": "Fm-3m", "cell": {"a": 4.212}, "sites": [["Mg", "4a", 0, 0, 0], ["O", "4b", 0.5, 0.5, 0.5]]}}, "values": {"volume_Å3_per_atom": 9.15, "density_g_per_cm3": 3.66, "formation_energy_eV_per_atom": -3.044, "band_gap_eV": 5.84, "least_direct_gap_eV": 5.84, "magnetic_order": "none"}, "measured": ["Measured at 298 K: a = 4.212 Å (Fiquet et al., Physics and Chemistry of Minerals, 1999; COD 9006768). The relaxed volume is 2.0% smaller."], "notes_on_the_results": {"notes": ["Relaxed MgO: space group Fm-3m, 2 atoms in the primitive cell, 9.15 Å³ per atom, 3.66 g/cm³", "Neighbours: Mg has 6 O at 2.09 Å [MgO₆ octahedron]. O has 6 Mg at 2.09 Å. The shortest Mg–Mg distance is 2.96 Å.", "Formation energy: −3.044 eV per atom, from hcp Mg (space group P6_3/mmc) and O₂ molecules.", "Magnetism: no moments survive from a start with parallel spins.", "Band gap (r²SCAN+D3): 5.84 eV, direct, at Γ."]}, "run_times": {"this_calculation": ["r²SCAN+D3 single point, 2 runs (2 atoms): 1 s (8×8×8 k-mesh, spin-polarised) and 1 s (2,000 k-points) on 4 vCPUs (Intel Xeon).", "r²SCAN+D3 relaxation (2 atoms, 8×8×8 k-mesh, 6 steps): 9 s on 4 vCPUs (Intel Xeon).", "r²SCAN+D3 single point with band energies, 2 runs (2 atoms, 8×8×8 k-mesh): 1 s (bands at 108 k-points) and 5 s (bands at 2 k-points) on 4 vCPUs (Intel Xeon).", "s-dftd3, D3 dispersion energies at several volumes (2 atoms): 1 s on 4 vCPUs (AMD EPYC).", "Together these used 72 vCPU-seconds."]}}